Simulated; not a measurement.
{"material": "Fm-3m Ni(100) on I4/mmm VNi₃(001)", "family": "joints between two conductors", "design": {"substrate": "VNi3", "film": "Ni", "fit": 1}, "method": "One abrupt interface between two stoichiometric slabs in vacuum, at 0 K, with the film strained to the substrate. Indices are on the axes of each space group's standard setting. Each crystal was relaxed beforehand in r²SCAN+rVV10 in VASP. The learned potential PET-MAD ranked its faces and endings, and with D3 chose the arrangement, and but for magnetic metals and some other magnets set the film's thinning and inner displacements and each slab's far face, which DFT holds as they are. r²SCAN+rVV10 in our DFT code (PAW, 480 eV, dipole correction) relaxed up to 6 Å on each side of the interface, and the same atoms of each slab alone, for up to three pairs of endings. The values are those of the pair with the highest work of separation less the cost of its two cuts, which is the potential's less what the bare slabs gain in DFT.", "check_against_measurements": {"summary": "The works were compared with published values for 30 pairs. The 6 pairs of solid elements, whose values rest on estimated surface energies, were 0.27 J/m² off (root mean square), but the 24 of a metal on a carbide, nitride or boride, mostly measured as liquid drops and then raised by 28% (the median by which the solid metals' calculated surface energies exceed their liquids' measured surface tensions), were 1.3 J/m² too high on average, and their differences hardly beat predicting none (1.15 against 1.26 J/m²). The work functions of 41 faces, nearly all of elements, were 0.31 eV off, and 0.11 eV too low on average. Works between other compounds, and the distance, are unchecked. About a fifth of the library was added after this comparison: most of its magnets, ordered alloys and semimetals, every crystal of over 24 atoms, and those with Pr, Nd or a noble gas.", "properties": {"work of separation": {"bar": "missed, with an error in a change of 1.18 J/m², against a bar of 0.45 and 1.44 for predicting no change", "least_change_taken_as_resolved": "1.45 J/m²"}, "contact potential": {"bar": "missed, with an error in a change of 0.41 eV, against a bar of 0.30 and 0.82 for predicting no change", "least_change_taken_as_resolved": "0.45 eV"}}}, "warnings": ["Nothing tests how far the two crystals would react in time, or whether this interface could be grown. Other faces, endings or oxygen contents can give very different values."], "substrate": {"formula": "VNi3", "space_group": "I4/mmm", "lattice_lengths_A": [3.484, 3.484, 7.109], "face": "(001)", "cells_in_the_ending": 1, "outer_planes_before_relaxing": "VNi, Ni₂ at 1.8 Å", "on_the_relaxed_bare_face": "each element's outermost atom lies at a depth of 0.0 Å for V and 0.1 Å for Ni", "bare_work_function_eV": 4.83}, "film": {"formula": "Ni", "space_group": "Fm-3m", "lattice_lengths_A": [3.469, 3.469, 3.469], "face": "(100)", "cells_in_the_ending": 1, "outer_planes_before_relaxing": "Ni, Ni at 1.7 Å", "note": "The lattice lengths are the unstrained crystal's, and the bare levels the strained film's.", "bare_work_function_eV": 5.05}, "fit": "2 cells of Ni(100) on 1 of VNi₃(001), with [010] along [100], in 12.1 Å² and 30 atoms; the film is strained by +0.4% and +0.4% in the plane and −0.5% along its normal", "values": {"work_of_separation_J_per_m2": 6.48, "shortest_distance_across_A": 2.44, "contact_potential_eV": 0.22}, "standard_errors": {}, "definitions": {"work_of_separation_J_per_m2": "The energy to part the interface into two relaxed slabs, with the film still strained.", "shortest_distance_across_A": "The shortest distance between an atom of the substrate and one of the film.", "contact_potential_eV": "The film's work function less the substrate's, on the bare faces that join."}, "search": ["the learned potential PET-MAD, with D3's dispersion, relaxed 32 placings of 2 pairs of endings, and has a work of separation of 7.13 J/m² for this one", "VNi₃ ends, before relaxing and in one cell of its face, in VNi, Ni₂ at 1.8 Å", "in the search, ferromagnetic Ni kept its bulk's structure throughout"], "other_endings": ["in the same DFT with VNi₃ ending in Ni₂, VNi at 1.8 Å, which ranks 0.87 J/m² behind: contact potential +0.46 eV and work of separation 5.61 J/m², with a bare work function of 4.60 eV for VNi₃ and Ni–Ni nearest across (its joined cell's furthest atom, of Ni, moved 0.07 Å)"], "bonding": "shortest distance across 2.44 Å (Ni–Ni, the film's atom first); contacts within 1.17 times their covalent radii and 0.7 Å of both atoms' shortest: Ni–Ni 33.0 per nm² at 2.44 Å, Ni–V 33.0 per nm² at 2.47 Å", "structure": {"cell_A": [[3.484, 0.0, 0.0], [0.0, 3.484, 0.0], [0.0, 0.0, 38.4]], "symbols": "Ni Ni V Ni Ni Ni V Ni Ni Ni V Ni Ni Ni V Ni Ni Ni Ni Ni Ni Ni Ni Ni Ni Ni Ni Ni Ni Ni", "substrate_atoms": 16, "positions_from_the_learned_potential_A": [[0.0, 1.74, 7.03], [1.74, 3.48, 7.03], [1.74, 1.74, 8.67], [3.48, 0.0, 8.68], [1.74, 3.48, 10.47], [0.0, 1.74, 10.47], [0.0, 0.0, 12.22], [1.74, 1.74, 12.22], [0.0, 1.74, 14.0], [1.74, 0.0, 14.0], [1.74, 1.74, 15.77], [0.0, 3.48, 15.77], [1.74, 0.0, 17.53], [0.0, 1.74, 17.53], [0.0, 3.48, 19.3], [1.74, 1.74, 19.32], [0.0, 1.74, 31.37], [0.0, 0.0, 29.65], [0.0, 1.74, 27.92], [0.0, 0.0, 26.19], [0.0, 1.74, 24.47], [0.0, 0.0, 22.74], [0.0, 1.74, 21.02], [1.74, 0.0, 31.37], [1.74, 1.74, 29.65], [1.74, 0.0, 27.92], [1.74, 1.74, 26.19], [1.74, 0.0, 24.47], [1.74, 1.74, 22.74], [1.74, 0.0, 21.02]], "relaxed_positions_A": [[0.0, 1.74, 7.03], [1.74, 3.48, 7.03], [1.74, 1.74, 8.67], [3.48, 0.0, 8.68], [1.74, 3.48, 10.47], [0.0, 1.74, 10.47], [0.0, 0.0, 12.22], [1.74, 1.74, 12.22], [0.0, 1.74, 14.0], [1.74, 0.0, 14.0], [1.74, 1.74, 15.76], [0.0, 3.48, 15.77], [1.74, 0.0, 17.53], [0.0, 1.74, 17.53], [0.0, 3.48, 19.28], [1.74, 1.74, 19.33], [0.0, 1.74, 31.38], [0.0, 0.0, 29.66], [0.0, 1.74, 27.93], [0.0, 0.0, 26.21], [0.0, 1.74, 24.49], [0.0, 0.0, 22.8], [0.0, 1.74, 21.03], [1.75, 0.0, 31.38], [1.75, 1.74, 29.66], [1.75, 0.0, 27.93], [1.75, 1.74, 26.21], [1.75, 0.0, 24.49], [1.74, 1.74, 22.76], [1.74, 0.0, 21.03]], "largest_force_eV_per_A": 0.018}, "run_times": ["structure search with the learned potential PET-MAD and D3 (30 atoms): 91 s on 16 vCPUs (AMD EPYC).", "r²SCAN+rVV10 relaxation of a slab in our DFT code, 5 runs (14 to 30 atoms): 34 to 288 s each on 16 vCPUs (AMD EPYC).", "r²SCAN+rVV10 single point of a slab in our DFT code, 5 runs (14 to 30 atoms): 14 to 262 s each on 16 vCPUs (AMD EPYC)."]}